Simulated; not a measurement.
{"formula": "InS", "space_group": "Pnnm", "property": "point defect", "of": {"defect": "O on S's site"}, "method": {"name": "HSE06 supercell at one k-point, with the atoms held where r²SCAN left them after a search in PBEsol, and corrected for its size", "program": "VASP 6.6.1, with our DFT code for the band gap and the permittivities, and pydefect 0.10.1 for the correction", "known_error": "This sort of defect wasn't checked systematically, but donors' levels deeper than 0.1 eV were 0.3 eV from measured ones on average, and anion vacancies' 0.5 eV."}, "notes": ["Charges from +2 to −2 were calculated, in a supercell of 48 atoms whose images lie 10.2 Å apart. There, at one mean-value k-point, away from Γ, VASP relaxed 16 defect structures with PBEsol, and then, with r²SCAN, the best at each charge that the defect held. A relaxation stops, often at its first step in the second functional, once it is predicted to gain under 4 meV more in the first or 8 meV in the second, and that gain is counted. One that runs out of steps may have up to 50 meV left. The size correction (after Kumagai and Oba) uses a static permittivity of 12.7 to 15.5 by axis.", "An electron that might trap itself beside it wasn't sought. Only the nearest neighbours are listed, so longer bonds may be left out.", "The remaining notes are on the crystal's structure and ground state.", "The gap in r²SCAN is typically 20 to 30% too narrow, by our tests."], "caution": "Some of these results are doubtful; see the notes after them.", "structure": {"cell": {"a": 4.703, "b": 10.658, "c": 3.964}, "sites": [["In", "4g", 0.124, 0.1194, 0], ["S", "4g", 0.0417, 0.6552, 0]], "relaxed_in": "r²SCAN", "starting_structure": "a measured one from the Crystallography Open Database"}, "values": {"host_band_gap_eV": 2.2, "stable_charges": [0], "transition_levels": []}, "ground_state": {"method": "r²SCAN", "program": "our DFT code", "energy_above_hull_meV_per_atom": 0, "magnetic_order": "none"}, "notes_on_the_results": {"notes": ["VASP then ran HSE06 on two of the defect's structures and on the perfect cell, with the atoms held. Those are the states that were stable in r²SCAN or might become so, and the hybrid hasn't tested any other charge. The valence-band top is the perfect cell's highest level, moved by r²SCAN's step from its k-point to the true top, and the gap of 2.2 eV is HSE06's by our DFT code.", "The defect is neutral at every Fermi level, with no level found in the gap. No positive state was found to be stable in the gap. No negative state was found to be stable in the gap (though the crossing (0/−2) lies only 0.33 eV inside the conduction band).", "Counting from the valence-band top, the study from r²SCAN's energies, in the same gap, has no level in the gap.", "At a charge of 0, it has 3 In at 2.15 Å, where S had 3 In at 2.53 to 2.56 Å, and lies 0.5 Å off the site.", "Another form of this crystal is 5 meV per atom lower, so this one may be unstable to a distortion that this supercell can't hold.", "The remaining notes are on the crystal's structure and ground state.", "Its volume ends 7% larger than in the measured structure from which it began, which is beyond the usual error."]}, "run_times": {"this_property": ["Our DFT code, r²SCAN single point (8 atoms, 48 k-points): 4 s on 4 vCPUs (AMD EPYC).", "Our DFT code, HSE06 single point with band energies (8 atoms, 64 k-points, bands at 6 k-points): 62 s on 16 vCPUs (AMD EPYC).", "Our DFT code, r²SCAN single point with band energies (8 atoms, 96 k-points, bands at 4 k-points): 6 s on 4 vCPUs (AMD EPYC).", "Our DFT code, r²SCAN DFPT Γ-point phonons, permittivity and Born charges with their ground state (8 atoms, 80 k-points, further k-points of its own for the field's response): 22 s on 16 vCPUs (AMD EPYC).", "pydefect, finite-size charge corrections, 22 runs: 2 to 4 s each on 4 vCPUs, summing to 54 s.", "Its runs, timed or not, include those on the perfect crystal, and the semilocal search for the defect's structures."]}}